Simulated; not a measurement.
{"formula": "Y3IrPd2Sn3", "space_group": "P-62m", "property": "band gap", "method": {"name": "HSE06, without phonons or spin–orbit coupling", "program": "dft", "known_error": "In our tests HSE06 closed several narrow gaps, of up to 0.3 eV, and an optical one of 0.75 eV. A zero can also be false where the real crystal has a lower symmetry."}, "structure": {"cell": {"a": 7.485, "c": 3.997}, "sites": [["Y", "3f", 0.4019, 0, 0], ["Ir", "1a", 0, 0, 0], ["Pd", "2d", "1/3", "2/3", 0.5], ["Sn", "3g", 0.7441, 0, 0.5]], "relaxed_in": "r²SCAN", "starting_structure": "a calculated one from the Open Quantum Materials Database"}, "values": {"band_gap_eV": 0.0, "band_gap_with_spin_orbit_eV": null}, "ground_state": {"method": "r²SCAN", "program": "dft", "energy_above_hull_meV_per_atom": 0, "band_gap_eV": 0.0, "band_gap_with_spin_orbit_eV": 0.0, "magnetic_order": "none"}, "notes_on_the_results": {"notes": ["HSE06 with spin–orbit coupling wasn't run, since so plain a metal would have no gap with it either."]}, "run_times": {"this_property": ["HSE06 single point with band energies (9 atoms, 112 k-points, bands at 6 k-points): 56 s on 16 vCPUs (AMD EPYC)."]}}